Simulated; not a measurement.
{"formula": "CrH2", "space_group": "I4/mmm", "property": "electric field gradients and quadrupole couplings", "method": {"name": "r²SCAN", "program": "dft", "known_error": "In our tests on 74 crystals, none a known magnet or with a U, 83 quadrupole couplings lay typically 10% from the measured ones, but small ones can be far off, and in four salts with nearly degenerate d orbitals Fe's Mössbauer splittings were mostly 1.6 to 3 times too large."}, "notes": ["The gradients are for atoms at rest. Vzz is the tensor's principal value of largest size. A coupling is the size of eQVzz/h, for the isotope's tabulated quadrupole moment Q (Stone, IAEA, INDC(NDS)-0833, 2021).", "The gradients are those of the magnetic state, whose order, uneven filling of the orbitals or slight distortion can give a site a gradient or an asymmetry that the structure's symmetry forbids. Where it makes a site's atoms differ, the largest is given. An NQR line leaves out the hyperfine field of that order, which would split it.", "Our tests had no ²H.", "The remaining notes are on the crystal's structure and ground state.", "r²SCAN can give a metal moments that are too large, or that the real one lacks, and can choose the wrong order."], "caution": "Some of these results are doubtful; see the notes after them.", "values": {"sites": {"Cr": {"Vzz_1e21_V_per_m2": 3.69, "asymmetry": 0.0, "Vzz_axis": "along c", "isotope": "53Cr", "quadrupole_coupling_size_MHz": 13.4, "highest_NQR_line_MHz": 6.69}, "H": {"Vzz_1e21_V_per_m2": -0.04}}}, "structure": {"cell": {"a": 3.12, "c": 4.142}, "sites": [["Cr", "2a", 0, 0, 0], ["H", "4d", 0, 0.5, 0.25]], "relaxed_in": "r²SCAN", "starting_structure": "a calculated one from the Materials Project"}, "ground_state": {"method": "r²SCAN", "program": "dft", "energy_above_hull_meV_per_atom": 0, "magnetic_order": "antiferromagnetic"}, "notes_on_the_results": {"notes": ["By Löwdin's projections, Cr's d orbitals hold 5.10 electrons, and dxy + dx²−y² − (dxz + dyz)/2 − dz² is +0.31, with z along the axis of Vzz. These counts move charge from anions to cations, so they compare only between sites with like neighbours, and to about 0.03 electron. A positive imbalance makes Vzz more positive, but uneven p orbitals, which aren't counted, often outweigh it.", "At H, a coarser mesh of k-points may change the gradient by up to a quarter, or by 0.04 × 10²¹ V/m² where it is small.", "At H the asymmetry comes out as 0.00, and 2H's coupling and highest NQR line as 0.0027 and 0.002 MHz. Only Vzz is given as a value, and it shows only that the gradient is near zero, since in a metal so small a one may be mostly the k-mesh's noise.", "The remaining notes are on the crystal's structure and ground state.", "The crystal's relaxation began in space group Fm-3m with 3 atoms in the primitive cell, and didn't keep that symmetry.", "Against the structure on which the magnetic orders were first compared, the lowest one's relaxation strains the crystal by up to 4.6%."]}, "run_times": {"this_property": ["r²SCAN single point with electric field gradients (6 atoms, 9,386 k-points, spin-polarised): 11 s on 16 vCPUs (AMD EPYC).", "r²SCAN single point with electric field gradients (6 atoms, 4,400 k-points, spin-polarised): 15 s on 4 vCPUs (AMD EPYC).", "r²SCAN single point (6 atoms, 5,324 k-points, spin-polarised): 9 s on 16 vCPUs (AMD EPYC).", "Together these used 6.3 vCPU-minutes."]}}